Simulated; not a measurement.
{"formula": "KGaS2", "space_group": "C2/c", "property": "Bader charges", "method": {"name": "r²SCAN, with Bader's analysis of the density", "program": "our DFT code", "known_error": "In our tests on over 100 crystals, our DFT code's and VASP's mean charges of an element differed by 0.01 e in the median, and by about 0.3 e at most, in perchlorates, where our DFT code's match a calculation with all the electrons."}, "notes": ["A Bader charge is not an oxidation state: in a salt it's usually smaller, and in an alloy it also counts how the atoms share the space.", "Our own script averages the atoms' charges, and gives any maximum of the density on a bond between two like atoms of a non-metal or metalloid to those atoms.", "The remaining notes are on the crystal's structure and ground state.", "The gap in r²SCAN is typically 20 to 30% too narrow, by our tests."], "caution": "The crystal's structure or ground state is in some doubt; see the notes after the results.", "structure": {"cell": {"a": 10.455, "b": 10.455, "c": 14.838, "beta": 100.17}, "sites": [["K", "8f", 0.0358, 0.1875, 0.3899], ["K", "8f", 0.2152, 0.4383, 0.1107], ["Ga", "8f", 0.1018, 0.189, 0.6632], ["Ga", "8f", 0.1451, 0.4359, 0.8372], ["S", "4e", 0, 0.4328, 0.25], ["S", "4e", 0, 0.9425, 0.25], ["S", "8f", 0.045, 0.3125, 0.932], ["S", "8f", 0.2055, 0.0628, 0.5715], ["S", "8f", 0.2451, 0.1878, 0.2495]], "relaxed_in": "r²SCAN", "starting_structure": "a calculated one from the Materials Project"}, "values": {"mean_charges_e": {"K": 0.84, "Ga": 1.31, "S": -1.08}, "mean_basin_volumes_Å3": {"K": 21.4, "Ga": 12.4, "S": 32.9}}, "ground_state": {"method": "r²SCAN", "program": "our DFT code", "energy_above_hull_meV_per_atom": 0, "magnetic_order": "none"}, "notes_on_the_results": {"notes": ["The remaining notes are on the crystal's structure and ground state.", "Learned potentials relaxed some other structures of this formula and put them higher, and DFT didn't calculate them, so one may still be lower."]}, "run_times": {"this_property": ["Our DFT code, r²SCAN single point with Bader charges (32 atoms, 48 k-points): 18 s on 16 vCPUs (AMD EPYC)."]}}